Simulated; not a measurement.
{"defect": "interstitial O", "place": "5.2 Å into the amorphous InGaZnO₄ from interface 2, amorphous InGaZnO₄ over amorphous SiO₂", "stack": "amorphous SiO₂ on amorphous InGaZnO₄ (model 2)", "series": ["interstitial O in a stack of amorphous SiO₂ on amorphous InGaZnO₄ (model 2), by its depth at interface 2, amorphous InGaZnO₄ over amorphous SiO₂"], "model": "The clean cell has 245 atoms and is 11.0 × 11.0 Å in the plane. It repeats 14 Å of amorphous InGaZnO₄ and 13 Å of amorphous SiO₂, with no vacuum. The periodic stack has 14 Å of amorphous InGaZnO₄ and 13 Å of amorphous SiO₂, with two abrupt interfaces and no hydrogen. Both glasses were melted and quenched together, with walls to keep their cations from mixing, on the learned potential NEP89, and then annealed on the learned potential PET-MAD, while a restraint kept the layers from polarising along the normal. This one was chosen from 8 that r²SCAN relaxed, by their energies, gaps, built-in fields and odd coordinations. r²SCAN aged it by keeping whichever of 280 local disturbances lowered it, and relaxed its atoms and its period at a fixed area. It is one model of many possible local structures.", "method": "Plane-wave PAW DFT in our DFT code, with waves that fade out about a cutoff of 510 eV and end at 561, the one k-point (¼, ¼, ¼) and 0.01 eV of Gaussian smearing. The meta-GGA r²SCAN and the screened hybrid HSE06 each relaxed all the atoms, at a fixed lattice. The learned potential PET-MAD, which knows no charge, relaxed 80 starts near this site and proposed 31 forms. Rough neutral single points, and then the relaxed states' orbitals, suggested which charges could be stable with the Fermi level between about -0.7 and 4.2 eV on HSE06's scale below. No charge past ±4 was tried, nor past ±2 in a cell that differs from the clean one only by an O atom or an added H. r²SCAN relaxed the likeliest forms, and some that were built by rule, with the charge +2, +1, 0, −1 or −2. In each charge that it held, it also relaxed any new form among the lowest two that another learned potential found from those forms and 32 or more distortions. That search had two rounds, whose starts and forms are counted together, repeats included. The second had more and other distortions, and handed up to twice as many forms to r²SCAN. HSE06 relaxed the lowest of them and further starts, with the charge +2, +1, 0, −1 or −2. Each charge's lowest state was then solved again, in every functional, with a free spin and a search for lower electronic states. A charge counts only if it stays at the defect. Its periodic images are removed by this study's own solution of Komsa and Pasquarello's model, with a Gaussian charge and a fitted dipole between layers of calculated permittivity, lined up at the far atoms. As a check, HSE06 relaxed each state again in a cell of twice the area, without that search. A layer's band edges are calculated apart, in the same functional on a k-mesh, and lined up by the potential at its inner atoms. They are the bulk material's, and lack a thin layer's confinement, though a monolayer's are those of the lone sheet. A crystal's have r²SCAN's shift from spin–orbit coupling, which nothing else has, and a glass's lie in the tails of its bands. No energy has vibrations or temperature.", "known_errors": "Against 10 measured levels of dangling bonds at Si and SiC under SiO₂, HSE06 was 0.58 eV off on average (28% of the gap). That failed our check, as it did no better between like cases than predicting no change. On Si its +1/0 levels were on average 0.31 eV too low (28%), and its 0/−1 levels 0.13 eV too high (12%). On SiC those of a C adatom over a second-layer C, which may not be the measured centre, were 2.01 eV too high (62%). Against 46 measured levels of main-group defects in bulk crystals, placed in the middle of such stacks' channels, HSE06 gave a value for 43, and was 0.13 eV off on average (7% of the gap). That missed our marks, but beat predicting no change between like cases. Against 24 measured levels of transition metals placed likewise, HSE06 was 0.18 eV off on average (13% of the gap). That passed our check. Against 9 measured levels in insulators, which are less surely assigned, HSE06 gave a value for 7, and was 0.54 eV off on average (8% of the insulator's calculated gap), mostly too low. That missed our marks, but beat predicting no change between like cases. Against 36 measured valence offsets at insulators, HSE06 was 0.73 eV off on average (36% of their size), mostly too low. That missed our marks, but beat predicting no change between like cases. HSE06's isotropic hyperfine couplings were a median of 22% from 9 measured ones. That missed our marks, but beat predicting no change between like cases. This stack's HSE06 barrier for holes from amorphous InGaZnO₄ into amorphous SiO₂, as a mean over its interfaces, is 0.48 eV (30%) under one laboratory's measurement. A 4×4 k-mesh moved r²SCAN's formation energies of seven defects by up to 0.03 eV (about 1%) in a stack on Si that is 12 Å wide, and a Si vacancy's by 0.18 eV (about 5%) in one of 11 Å. The search for forms had one round unless the method says two, and it can miss a lower one, above all in a glass. After one round, a harder search put some charge over 0.1 eV lower in r²SCAN in 18 of 70 random defects, by 0.55 eV on average (19% of those formation energies) and up to 1.3. After two, a third round did so in 8 of 50 others, by 0.47 eV on average (23% of those formation energies) and up to 1.0. A state with fewer than two unpaired electrons had our DFT code's light search for lower electronic states, and its standard one lowered none of 180 such states. In 139 defects, VASP's r²SCAN levels on the same structures differed by 0.02 eV on average (0.8% of the first layer's HSE06 gap).", "notes": ["In charge +1 the atoms ended in different forms in HSE06 and r²SCAN, so part of their difference is one of structure.", "In HSE06's charge 0 the added atom has displaced one of the stack's own, which leaves O70 as the interstitial. ", "A level within about 1 eV of an edge of amorphous InGaZnO₄ may be that of a carrier which the glass traps by itself, beside the defect.", "In charge +2 it lies 2.3 Å into the amorphous InGaZnO₄ from interface 2, amorphous InGaZnO₄ over amorphous SiO₂.", "In charge +1 it lies 2.6 Å into the amorphous InGaZnO₄ from interface 2, amorphous InGaZnO₄ over amorphous SiO₂.", "In charge −1 it lies 0.7 Å into the amorphous InGaZnO₄ from interface 2, amorphous InGaZnO₄ over amorphous SiO₂.", "In charge −2 it lies 0.2 Å into the amorphous InGaZnO₄ from interface 2, amorphous InGaZnO₄ over amorphous SiO₂."], "conventions": "Edges, levels and orbitals count from each functional's own valence edge of amorphous InGaZnO₄, where that layer comes nearest to the defect. A formation energy has the Fermi level there, and exchanges atoms with O₂ molecules. Atoms keep their numbers in the clean stack. The near atoms' places count from the defect's centre, with z across the layers. Each is at its periodic image nearest that, so a bond may cross the cell's edge. An IAO charge is an atom's charge in our DFT code's intrinsic atomic orbitals. A distortion includes any shift of whole layers against each other, which so small a cell can exaggerate.", "band_edges_eV": {"HSE06": {"amorphous InGaZnO₄": {"valence": 0.0, "conduction": 2.62}, "amorphous SiO₂": {"valence": -0.74, "conduction": 6.73}}, "HISS": {"amorphous InGaZnO₄": {"valence": 0.0, "conduction": 3.55}, "amorphous SiO₂": {"valence": -0.88, "conduction": 7.66}}, "TASK": {"amorphous InGaZnO₄": {"valence": 0.0, "conduction": 2.47}, "amorphous SiO₂": {"valence": -0.94, "conduction": 7.56}}, "r²SCAN": {"amorphous InGaZnO₄": {"valence": 0.0, "conduction": 1.51}, "amorphous SiO₂": {"valence": -0.71, "conduction": 5.65}}}, "lowest held charges as the Fermi level rises through the gap of amorphous InGaZnO₄": {"HSE06": ["+2", "+1", "0", "−2"], "HISS": ["+2", "+1", "0", "−2"], "TASK": ["+1", "0", "−1", "−2"], "r²SCAN": ["+1", "0", "−2"]}, "charge_transition_levels": [{"charges": "+2/+1", "eV": {"HSE06": 0.65, "HISS": 0.91, "TASK": -0.01, "r²SCAN": -0.13}, "against amorphous InGaZnO₄": {"in the gap": ["HSE06", "HISS"], "under the valence edge": ["TASK", "r²SCAN"]}, "in_HSE06": {"both_charges_can_be_the_lowest": true, "mass_weighted_distortion_angstrom_root_u": 7.0, "note": "The two charges differ in their bonds, so the distortion and any relaxation energy include that rebonding, which may have a barrier.", "from the edges of amorphous InGaZnO₄, eV": {"over_valence": 0.65, "under_conduction": 1.98}, "from the edges of amorphous SiO₂, eV": {"over_valence": 1.39, "under_conduction": 6.08}, "at the fixed atoms of charge +2": {"vertical_level_eV": 2.85, "relaxation_energy_eV": 2.21}, "eV in a cell of twice the area": 0.64}}, {"charges": "+1/0", "eV": {"HSE06": 1.15, "HISS": 1.65, "TASK": 0.23, "r²SCAN": 0.22}, "against amorphous InGaZnO₄": {"in the gap": ["HSE06", "HISS", "TASK", "r²SCAN"]}, "in_HSE06": {"both_charges_can_be_the_lowest": true, "mass_weighted_distortion_angstrom_root_u": 16.5, "note": "The two charges differ in their bonds, so the distortion and any relaxation energy include that rebonding, which may have a barrier.", "from the edges of amorphous InGaZnO₄, eV": {"over_valence": 1.15, "under_conduction": 1.47}, "from the edges of amorphous SiO₂, eV": {"over_valence": 1.89, "under_conduction": 5.58}, "at the fixed atoms of charge +1": {"vertical_level_eV": 3.4, "relaxation_energy_eV": 2.25}, "at the fixed atoms of charge 0": {"vertical_level_eV": -0.13}, "eV in a cell of twice the area": 1.14}}, {"charges": "0/−1", "eV": {"HSE06": 1.76, "HISS": 2.16, "TASK": 0.3, "r²SCAN": 0.79}, "against amorphous InGaZnO₄": {"in the gap": ["HSE06", "HISS", "TASK", "r²SCAN"]}, "in_HSE06": {"both_charges_can_be_the_lowest": false, "mass_weighted_distortion_angstrom_root_u": 21.8, "note": "The two charges differ in their bonds, so the distortion and any relaxation energy include that rebonding, which may have a barrier.", "from the edges of amorphous InGaZnO₄, eV": {"over_valence": 1.76, "under_conduction": 0.86}, "from the edges of amorphous SiO₂, eV": {"over_valence": 2.5, "under_conduction": 4.97}, "eV in a cell of twice the area": 1.9}}, {"charges": "0/−2", "eV": {"HSE06": 1.59, "HISS": 2.09, "TASK": 0.33, "r²SCAN": 0.7}, "against amorphous InGaZnO₄": {"in the gap": ["HSE06", "HISS", "TASK", "r²SCAN"]}, "in_HSE06": {"both_charges_can_be_the_lowest": true, "mass_weighted_distortion_angstrom_root_u": 27.1, "note": "The two charges differ in their bonds, so the distortion and any relaxation energy include that rebonding, which may have a barrier.", "from the edges of amorphous InGaZnO₄, eV": {"over_valence": 1.59, "under_conduction": 1.03}, "from the edges of amorphous SiO₂, eV": {"over_valence": 2.34, "under_conduction": 5.14}, "eV in a cell of twice the area": 1.66}}, {"charges": "−1/−2", "eV": {"HSE06": 1.43, "HISS": 2.01, "TASK": 0.36, "r²SCAN": 0.61}, "against amorphous InGaZnO₄": {"in the gap": ["HSE06", "HISS", "TASK", "r²SCAN"]}, "in_HSE06": {"both_charges_can_be_the_lowest": false, "mass_weighted_distortion_angstrom_root_u": 16.2, "note": "The two charges differ in their bonds, so the distortion and any relaxation energy include that rebonding, which may have a barrier.", "from the edges of amorphous InGaZnO₄, eV": {"over_valence": 1.43, "under_conduction": 1.2}, "from the edges of amorphous SiO₂, eV": {"over_valence": 2.17, "under_conduction": 5.3}, "at the fixed atoms of charge −1": {"vertical_level_eV": 3.54, "relaxation_energy_eV": 2.11}, "eV in a cell of twice the area": 1.42}}], "U = E(q+1) + E(q−1) − 2E(q), in eV, by q": {"+1": {"HSE06": 0.5, "HISS": 0.74, "TASK": 0.24, "r²SCAN": 0.36}, "0": {"HSE06": 0.61, "HISS": 0.51, "TASK": 0.07, "r²SCAN": 0.56}, "−1": {"HSE06": -0.34, "HISS": -0.15, "TASK": 0.06, "r²SCAN": -0.17}}, "charge_states": [{"charge": "+2", "formation_energy_eV": {"HSE06": -0.55, "HISS": -1.35, "r²SCAN": 0.98}, "in_HSE06": {"net_spin_moment_mu_B": 2, "atoms": [{"atom": "O246", "bonds_angstrom": {"O219": 1.193}, "iao_charge": 0.12}, {"atom": "O219", "bonds_angstrom": {"O246": 1.193, "Zn41": 2.27}, "bond_angles_degrees": [125.0], "iao_charge": -0.06, "iao_charge_in_the_clean_stack": -1.18}, {"atom": "Ga8", "bonds_angstrom": {"O70": 1.845, "O85": 1.863, "O69": 1.865, "O188": 1.868}, "bond_angles_degrees": [93.4, 94.2, 99.4, 106.0, 125.7, 142.0], "iao_charge": 0.99, "iao_charge_in_the_clean_stack": 1.0}, {"atom": "O238", "bonds_angstrom": {"Zn60": 1.968, "Zn49": 2.004, "In27": 2.088, "Zn57": 2.2}, "bond_angles_degrees": [86.7, 94.7, 100.4, 115.4, 117.3, 141.8], "iao_charge": -1.17, "iao_charge_in_the_clean_stack": -1.06}, {"atom": "In37", "bonds_angstrom": {"O135": 2.055, "O74": 2.079, "O115": 2.13, "O178": 2.183}, "bond_angles_degrees": [78.3, 85.2, 95.1, 106.2, 107.2, 174.1], "iao_charge": 1.2, "iao_charge_in_the_clean_stack": 1.19}, {"atom": "Zn49", "bonds_angstrom": {"O66": 1.956, "O70": 1.968, "O238": 2.004, "O72": 2.05}, "bond_angles_degrees": [87.6, 105.9, 108.1, 111.4, 115.1, 123.2], "iao_charge": 1.52, "iao_charge_in_the_clean_stack": 1.52}], "new_bonds_angstrom": {"Zn49–O238": 2.0, "O219–O246": 1.19}, "broken_bonds_angstrom": {"Ga8–O238": 2.8, "In37–O219": 3.21, "Zn49–O219": 2.69}, "largest_move_of_a_host_atom_angstrom": {"within 5 Å": 1.07, "beyond": 0.32}, "hirshfeld_spins": {"O246": 1.01, "O219": 0.85}, "hyperfine_couplings_MHz": [{"atom": "O246", "isotope": "O-17", "isotropic": -44.1, "principal_values": [-100.7, -89.3, 57.8]}, {"atom": "O219", "isotope": "O-17", "isotropic": -39.2, "principal_values": [-89.2, -73.4, 44.9]}, {"atom": "O74", "isotope": "O-17", "isotropic": -4.1, "principal_values": [-8.3, -2.1, -1.8]}, {"atom": "Zn41", "isotope": "Zn-67", "isotropic": -4.1, "principal_values": [-5.4, -5.2, -1.8]}], "localised_orbitals": [{"eV": 1.83, "spin": "down", "filling": 0.0, "share_on_the_near_atoms": 0.95, "largest_shares": {"O246": 0.48, "O219": 0.38}}, {"eV": 2.03, "spin": "down", "filling": 0.0, "share_on_the_near_atoms": 0.97, "largest_shares": {"O246": 0.48, "O219": 0.43}}], "included_correction_for_periodic_images_eV": 0.2, "near_atoms_angstrom": {"O70": [0.04, 0.26, 0.59], "Ga8": [0.92, -1.16, 1.37], "In39": [1.23, 1.72, -0.27], "Zn49": [-1.39, 0.41, 1.93], "Zn47": [-0.78, -1.63, -1.99], "O69": [-0.27, -2.53, 0.95], "O246": [-1.88, 1.89, -0.55], "O137": [0.35, -0.32, -2.71], "O219": [-2.6, 0.95, -0.42], "O236": [2.91, 0.68, -1.0], "O121": [-2.39, -1.79, -1.07], "O188": [2.4, -2.04, 0.67], "O101": [0.62, 2.16, -2.33], "Ga18": [-2.08, -2.42, 0.66], "O85": [1.88, -0.44, 2.8], "O72": [-2.76, -1.1, 1.74], "O231": [0.05, 3.36, 0.82], "Si161": [-0.24, 1.14, -3.26], "O238": [-0.71, -0.53, 3.57], "O66": [-2.37, 2.07, 2.28], "Zn57": [1.13, -1.35, 4.44], "In27": [-2.42, -1.7, 3.82], "Zn41": [-4.64, 0.72, -1.39], "Zn60": [-0.47, 1.0, 4.78], "O74": [-2.8, 4.35, -0.99], "In37": [-3.91, 3.68, 0.64], "O178": [-2.24, 4.68, 1.62], "O115": [-5.14, 2.85, 2.16], "O135": [-5.24, 5.16, 0.12]}}, "change of HSE06's formation energy in a cell of twice the area, eV": 0.02, "higher_forms_without_the_electronic_search": {"r²SCAN": [{"eV_higher": 0.44, "net_spin_moment_mu_B": 0, "new_bonds_angstrom": {"Zn49–O238": 1.97, "Zn49–O246": 1.98, "O219–O246": 1.33}, "broken_bonds_angstrom": {"Zn49–O219": 2.72, "Zn57–O238": 2.88}}, {"eV_higher": 0.52, "net_spin_moment_mu_B": 0, "new_bonds_angstrom": {"In37–O246": 2.25, "Zn49–O238": 2.06, "O219–O246": 1.29}, "broken_bonds_angstrom": {"Ga8–O238": 2.7, "In37–O219": 3.16, "Zn49–O219": 2.86}}]}}, {"charge": "+1", "formation_energy_eV": {"HSE06": 0.1, "HISS": -0.43, "r²SCAN": 0.84}, "in_HSE06": {"net_spin_moment_mu_B": 1, "atoms": [{"atom": "O246", "bonds_angstrom": {"O219": 1.295}, "iao_charge": -0.22}, {"atom": "O219", "bonds_angstrom": {"O246": 1.295, "Zn41": 1.969, "In37": 2.19}, "bond_angles_degrees": [115.1, 120.0, 122.8], "iao_charge": -0.37, "iao_charge_in_the_clean_stack": -1.18}, {"atom": "Ga8", "bonds_angstrom": {"O70": 1.825, "O85": 1.867, "O188": 1.871, "O69": 1.872}, "bond_angles_degrees": [93.3, 95.5, 98.7, 105.1, 123.5, 144.0], "iao_charge": 0.99, "iao_charge_in_the_clean_stack": 1.0}, {"atom": "O238", "bonds_angstrom": {"Zn60": 1.963, "In27": 2.085, "Zn49": 2.1, "Zn57": 2.17}, "bond_angles_degrees": [87.4, 93.8, 99.2, 115.4, 116.1, 143.1], "iao_charge": -1.16, "iao_charge_in_the_clean_stack": -1.06}, {"atom": "Zn49", "bonds_angstrom": {"O70": 1.948, "O66": 1.95, "O72": 2.048, "O238": 2.1}, "bond_angles_degrees": [85.2, 100.3, 103.0, 110.0, 113.9, 131.4], "iao_charge": 1.53, "iao_charge_in_the_clean_stack": 1.52}], "new_bonds_angstrom": {"Zn49–O238": 2.1, "O219–O246": 1.3}, "broken_bonds_angstrom": {"Ga8–O238": 2.75, "Zn49–O219": 3.01}, "largest_move_of_a_host_atom_angstrom": {"within 5 Å": 0.81, "beyond": 0.28}, "hirshfeld_spins": {"O246": 0.58, "O219": 0.34}, "hyperfine_couplings_MHz": [{"atom": "O246", "isotope": "O-17", "isotropic": -46.5, "principal_values": [-263.1, 60.5, 63.1]}, {"atom": "O219", "isotope": "O-17", "isotropic": -38.9, "principal_values": [-163.7, 21.0, 25.9]}, {"atom": "In37", "isotope": "In-115", "isotropic": -66.7, "principal_values": [-69.4, -66.6, -64.1]}, {"atom": "Zn49", "isotope": "Zn-67", "isotropic": -8.8, "principal_values": [-11.9, -10.1, -4.4]}], "localised_orbitals": [{"eV": -0.08, "spin": "down", "filling": 1.0, "share_on_the_near_atoms": 0.84, "largest_shares": {"O246": 0.46, "O219": 0.23}}, {"eV": 2.85, "spin": "down", "filling": 0.0, "share_on_the_near_atoms": 0.96, "largest_shares": {"O246": 0.54, "O219": 0.31}}], "included_correction_for_periodic_images_eV": 0.04, "near_atoms_angstrom": {"O70": [0.1, 0.18, 0.61], "In39": [1.19, 1.68, -0.27], "Ga8": [0.93, -1.23, 1.41], "Zn49": [-1.42, 0.42, 1.8], "O246": [-1.98, 1.36, -0.23], "Zn47": [-0.83, -1.64, -1.92], "O137": [0.26, -0.34, -2.72], "O69": [-0.29, -2.58, 0.96], "O236": [2.79, 0.58, -1.07], "O121": [-2.45, -1.8, -1.03], "O101": [0.54, 2.15, -2.31], "O188": [2.43, -2.09, 0.69], "Ga18": [-2.1, -2.46, 0.68], "Si161": [-0.34, 1.12, -3.21], "O85": [1.91, -0.48, 2.82], "O231": [0.08, 3.33, 0.84], "O72": [-2.79, -1.1, 1.72], "O238": [-0.7, -0.56, 3.52], "O219": [-3.23, 1.71, -0.23], "O66": [-2.25, 2.03, 2.53], "Zn57": [1.09, -1.37, 4.43], "In27": [-2.45, -1.66, 3.79], "Zn60": [-0.49, 0.99, 4.7], "Zn41": [-4.59, 0.81, -1.33], "In37": [-3.82, 3.66, 0.57]}}, "change of HSE06's formation energy in a cell of twice the area, eV": 0.01, "higher_forms_without_the_electronic_search": {"r²SCAN": [{"eV_higher": 0.04, "net_spin_moment_mu_B": 1, "new_bonds_angstrom": {"Zn49–O238": 2.11, "Zn49–O246": 2.19, "O219–O246": 1.32}, "broken_bonds_angstrom": {"Ga8–O238": 2.66, "Zn49–O219": 2.92}}, {"eV_higher": 0.11, "net_spin_moment_mu_B": 1, "new_bonds_angstrom": {"Ga8–O246": 1.91, "In39–O246": 2.12, "Zn47–O246": 2.24, "Zn49–O246": 2.16, "O70–O238": 1.4}, "broken_bonds_angstrom": {"Ga8–O238": 2.99, "In39–O70": 3.78}}]}}, {"charge": "0", "formation_energy_eV": {"HSE06": 1.25, "HISS": 1.22, "r²SCAN": 1.07}, "in_HSE06": {"net_spin_moment_mu_B": 0, "atoms": [{"atom": "O246", "bonds_angstrom": {"Ga8": 1.904, "In39": 2.081, "Zn47": 2.115}, "bond_angles_degrees": [104.1, 111.6, 122.5], "iao_charge": -0.99}, {"atom": "Ga8", "bonds_angstrom": {"O246": 1.904, "O188": 1.912, "O69": 1.914, "O70": 1.929, "O85": 1.945}, "iao_charge": 1.0, "iao_charge_in_the_clean_stack": 1.0}, {"atom": "O238", "bonds_angstrom": {"O70": 1.433, "Zn60": 2.004, "In27": 2.147, "Zn57": 2.243}, "bond_angles_degrees": [92.0, 100.4, 105.9, 106.0, 120.2, 128.7], "iao_charge": -0.6, "iao_charge_in_the_clean_stack": -1.06}, {"atom": "In39", "bonds_angstrom": {"O246": 2.081, "O236": 2.091, "O101": 2.177, "O68": 2.246, "O231": 2.307, "O84": 2.315}, "iao_charge": 1.21, "iao_charge_in_the_clean_stack": 1.23}, {"atom": "O70", "bonds_angstrom": {"O238": 1.433, "Ga8": 1.929, "Zn49": 1.969}, "bond_angles_degrees": [112.1, 118.0, 124.1], "iao_charge": -0.54, "iao_charge_in_the_clean_stack": -0.97}, {"atom": "Zn45", "bonds_angstrom": {"O228": 1.917, "O72": 1.923, "O189": 2.036, "O187": 2.08}, "bond_angles_degrees": [85.7, 88.0, 104.1, 109.2, 109.4, 152.6], "iao_charge": 1.5, "iao_charge_in_the_clean_stack": 1.5}, {"atom": "O63", "bonds_angstrom": {"Ga13": 1.876, "Ga7": 1.887, "In27": 2.334}, "bond_angles_degrees": [112.6, 114.6, 126.0], "iao_charge": -0.86, "iao_charge_in_the_clean_stack": -0.89}], "new_bonds_angstrom": {"Ga8–O246": 1.9, "In27–O63": 2.33, "In39–O246": 2.08, "Zn47–O246": 2.12, "O70–O238": 1.43}, "broken_bonds_angstrom": {"Ga8–O238": 2.89, "In39–O70": 3.76, "Zn45–O63": 2.64}, "largest_move_of_a_host_atom_angstrom": {"within 5 Å": 1.91, "beyond": 0.21}, "localised_orbitals": [{"eV": 0.13, "spin": "both", "filling": 1.0, "share_on_the_near_atoms": 0.54, "largest_shares": {"O70": 0.27, "O85": 0.12, "O238": 0.1, "Zn49": 0.05}}], "included_correction_for_periodic_images_eV": -0.01, "near_atoms_angstrom": {"O246": [0.0, 0.0, 0.0], "Ga8": [0.77, -1.13, 1.33], "In39": [1.2, 1.66, -0.38], "Zn47": [-0.61, -1.34, -1.52], "Zn49": [-1.96, 0.6, 1.24], "O70": [-0.56, -0.2, 2.37], "O69": [-0.34, -2.64, 0.93], "O137": [0.35, -0.31, -2.86], "O236": [2.86, 0.62, -1.11], "O188": [2.31, -2.03, 0.65], "O121": [-2.42, -1.75, -0.99], "O101": [0.56, 2.21, -2.39], "O231": [0.03, 3.26, 0.8], "Ga18": [-2.14, -2.52, 0.68], "O85": [1.89, -0.49, 2.78], "Si161": [-0.28, 1.15, -3.28], "O219": [-3.12, 1.56, 0.1], "O84": [2.41, 2.22, 1.51], "O72": [-2.97, -1.21, 1.7], "O238": [-0.77, -0.62, 3.73], "O68": [2.34, 3.55, -0.77], "O228": [4.48, -0.14, 1.37], "Zn57": [1.21, -1.39, 4.44], "Zn60": [-0.52, 1.12, 4.69], "In27": [-2.68, -1.61, 3.75], "Zn45": [-4.83, -1.04, 1.28], "O189": [-5.05, -0.91, -0.74], "Ga13": [-3.97, 1.9, 3.38], "O63": [-4.3, 0.06, 3.61], "O187": [5.18, -2.8, 1.78], "Ga7": [5.14, -0.27, 4.62]}}, "change of HSE06's formation energy in a cell of twice the area, eV": 0.0, "higher_forms_without_the_electronic_search": {"HSE06": [{"eV_higher": 0.06, "net_spin_moment_mu_B": 0, "new_bonds_angstrom": {"In39–O246": 2.09, "Zn47–O246": 2.08, "O70–O246": 1.45}, "broken_bonds_angstrom": {"In39–O70": 2.61}}], "r²SCAN": [{"eV_higher": 0.06, "net_spin_moment_mu_B": 0, "new_bonds_angstrom": {"In39–O246": 2.1, "Zn47–O246": 2.05, "O70–O246": 1.49}, "broken_bonds_angstrom": {"In39–O70": 2.55}}, {"eV_higher": 0.14, "net_spin_moment_mu_B": 0, "new_bonds_angstrom": {"Ga13–O246": 2.16, "Zn45–O246": 2.12, "O219–O246": 1.52}}, {"eV_higher": 0.2, "net_spin_moment_mu_B": 0, "new_bonds_angstrom": {"Zn41–O121": 2.21, "Zn41–O246": 2.21, "Zn47–O69": 2.3, "Zn53–O139": 2.17, "Si161–O246": 1.7, "O223–O246": 1.49}, "broken_bonds_angstrom": {"Zn41–O139": 3.39, "Si161–O223": 2.49}}, {"eV_higher": 0.24, "net_spin_moment_mu_B": 0, "new_bonds_angstrom": {"Zn47–O246": 2.12, "Zn49–O246": 1.95, "O70–O246": 1.49}, "broken_bonds_angstrom": {"Zn49–O70": 2.56}}, {"eV_higher": 0.36, "net_spin_moment_mu_B": 0, "new_bonds_angstrom": {"In21–O246": 2.37, "In31–O227": 2.31, "In39–O246": 2.13, "Zn47–O70": 2.28, "O101–O246": 1.48}, "broken_bonds_angstrom": {"In39–O101": 2.96}}, {"eV_higher": 0.44, "net_spin_moment_mu_B": 0, "new_bonds_angstrom": {"Ga8–O246": 1.94, "Zn47–O246": 2.1, "O70–O246": 1.48}, "broken_bonds_angstrom": {"Ga8–O70": 2.91}}, {"eV_higher": 0.55, "net_spin_moment_mu_B": 2, "new_bonds_angstrom": {"Zn41–O246": 1.94, "Zn47–O246": 1.93, "Zn53–O139": 2.2, "Si161–O246": 1.62}, "broken_bonds_angstrom": {"In22–O83": 2.77, "Zn41–O139": 3.67, "Zn54–O189": 2.71, "O137–Si161": 2.98}}, {"eV_higher": 0.63, "net_spin_moment_mu_B": 0, "new_bonds_angstrom": {"Zn47–O70": 2.19, "Zn49–O238": 2.2, "Zn49–O246": 1.93, "O219–O246": 1.48}, "broken_bonds_angstrom": {"Ga8–O238": 2.49, "Zn49–O219": 2.59}}, {"eV_higher": 0.67, "net_spin_moment_mu_B": 0, "new_bonds_angstrom": {"In31–O227": 2.27, "Zn41–O246": 2.01, "Zn47–O246": 1.93, "Zn53–O139": 2.1, "O101–O137": 1.51, "Si161–O246": 1.6}, "broken_bonds_angstrom": {"In31–O101": 3.51, "Zn41–O139": 3.45, "Zn53–O68": 2.42, "O137–Si161": 2.32}}, {"eV_higher": 0.83, "net_spin_moment_mu_B": 0, "new_bonds_angstrom": {"Zn41–O246": 1.98, "Zn47–O246": 1.9, "Zn53–O139": 2.12, "Si161–O246": 1.68}, "broken_bonds_angstrom": {"Zn41–O139": 3.38, "Zn54–O188": 2.56}}, {"eV_higher": 1.02, "net_spin_moment_mu_B": 0, "new_bonds_angstrom": {"Zn41–O246": 1.99, "O223–O246": 1.5}}]}}, {"charge": "−1", "formation_energy_eV": {"HSE06": 3.01, "HISS": 3.38, "r²SCAN": 1.85}, "in_HSE06": {"net_spin_moment_mu_B": 1, "atoms": [{"atom": "O246", "bonds_angstrom": {"Si161": 1.609, "Zn47": 1.946, "Zn41": 1.99}, "bond_angles_degrees": [116.4, 121.1, 122.2], "iao_charge": -1.14}, {"atom": "O137", "bonds_angstrom": {"Zn42": 1.899, "Zn47": 2.004}, "bond_angles_degrees": [135.3], "iao_charge": -0.75, "iao_charge_in_the_clean_stack": -1.13}, {"atom": "In22", "bonds_angstrom": {"O206": 2.073, "O209": 2.089, "O227": 2.099, "O92": 2.151, "O81": 2.27}, "iao_charge": 1.25, "iao_charge_in_the_clean_stack": 1.26}, {"atom": "O83", "bonds_angstrom": {"Si142": 1.59, "Ga9": 1.849}, "bond_angles_degrees": [130.4], "iao_charge": -0.88, "iao_charge_in_the_clean_stack": -0.85}, {"atom": "Zn41", "bonds_angstrom": {"O219": 1.906, "O189": 1.973, "O246": 1.99}, "bond_angles_degrees": [101.0, 111.1, 136.3], "iao_charge": 1.51, "iao_charge_in_the_clean_stack": 1.5}, {"atom": "O139", "bonds_angstrom": {"Zn43": 1.967, "In26": 2.047, "Zn53": 2.159, "In37": 2.324}, "bond_angles_degrees": [93.9, 95.9, 97.8, 104.0, 104.3, 150.8], "iao_charge": -1.05, "iao_charge_in_the_clean_stack": -1.11}, {"atom": "Si161", "bonds_angstrom": {"O246": 1.609, "O101": 1.614, "O223": 1.628, "O201": 1.638}, "bond_angles_degrees": [102.9, 106.4, 110.0, 110.8, 112.3, 113.8], "iao_charge": 1.75, "iao_charge_in_the_clean_stack": 1.76}], "new_bonds_angstrom": {"Zn41–O246": 1.99, "Zn47–O246": 1.95, "Zn53–O139": 2.16, "Si161–O246": 1.61}, "broken_bonds_angstrom": {"In22–O83": 2.84, "Zn41–O139": 3.54, "O137–Si161": 2.98}, "largest_move_of_a_host_atom_angstrom": {"within 5 Å": 1.14, "beyond": 0.5}, "hirshfeld_spins": {"O137": 0.88}, "hyperfine_couplings_MHz": [{"atom": "O137", "isotope": "O-17", "isotropic": -51.2, "principal_values": [-325.0, 84.3, 87.2]}, {"atom": "Zn42", "isotope": "Zn-67", "isotropic": -37.5, "principal_values": [-42.5, -35.9, -33.9]}, {"atom": "Zn47", "isotope": "Zn-67", "isotropic": -21.1, "principal_values": [-22.8, -20.6, -20.0]}, {"atom": "O209", "isotope": "O-17", "isotropic": -7.9, "principal_values": [-19.5, -2.1, -2.1]}], "localised_orbitals": [{"eV": 3.11, "spin": "down", "filling": 0.0, "share_on_the_near_atoms": 0.86, "largest_shares": {"O137": 0.8}}], "included_correction_for_periodic_images_eV": 0.05, "near_atoms_angstrom": {"O70": [-0.04, 0.26, 0.65], "In39": [1.25, 1.6, -0.23], "Ga8": [0.71, -1.12, 1.64], "Zn49": [-1.82, 0.7, 1.31], "O246": [-1.55, 0.21, -2.13], "Zn47": [-0.75, -1.56, -2.03], "O69": [-0.31, -2.59, 1.06], "O101": [0.44, 1.96, -2.26], "O188": [2.23, -1.94, 0.75], "O236": [2.94, 0.69, -1.09], "O121": [-2.39, -1.94, -1.02], "Ga18": [-2.08, -2.51, 0.68], "O137": [0.85, -1.06, -3.12], "O231": [0.02, 3.3, 0.87], "Si161": [-0.86, 1.38, -3.0], "O85": [1.96, -0.44, 2.87], "O219": [-3.21, 1.57, 0.26], "Zn41": [-3.32, 0.43, -1.26], "Zn42": [2.65, -0.58, -2.73], "O209": [3.22, -2.16, -1.75], "O223": [-2.05, 2.48, -3.12], "O201": [-0.58, 0.85, -4.52], "In26": [4.38, 1.88, 1.0], "O189": [-4.81, -0.75, -0.73], "Ga9": [-4.09, -2.24, -1.75], "Zn43": [4.16, 1.89, -2.17], "In37": [-3.93, 3.5, 0.33], "O139": [5.1, 2.79, -0.69], "O227": [3.08, -4.89, -1.33], "O83": [-4.9, -1.73, -3.33], "Zn53": [4.06, 4.67, -0.48], "In22": [4.22, -3.75, -2.66], "O81": [-5.24, -3.5, -1.02], "Si142": [-5.25, -0.29, -3.89], "O206": [3.52, -3.53, -4.6], "O92": [-5.49, -5.43, -3.01]}}, "change of HSE06's formation energy in a cell of twice the area, eV": 0.14, "higher_forms_without_the_electronic_search": {"HSE06": [{"eV_higher": 0.21, "net_spin_moment_mu_B": 1, "new_bonds_angstrom": {"Zn41–O246": 2.02, "Zn47–O246": 2.15, "Zn53–O139": 2.17, "Si161–O246": 1.68}, "broken_bonds_angstrom": {"Zn41–O139": 3.27}}], "r²SCAN": [{"eV_higher": 0.03, "net_spin_moment_mu_B": 1, "new_bonds_angstrom": {"Zn41–O246": 2.01, "Zn47–O246": 1.94, "Zn53–O139": 2.19, "Si161–O246": 1.69}, "broken_bonds_angstrom": {"Zn41–O139": 3.3}}, {"eV_higher": 0.75, "net_spin_moment_mu_B": 1, "new_bonds_angstrom": {"In21–O246": 2.23, "In39–O246": 2.23, "Zn47–O70": 2.25, "Zn49–O246": 2.22, "Zn53–O92": 2.24, "Zn53–O139": 2.14}, "broken_bonds_angstrom": {"In37–O139": 2.85, "Zn53–O73": 3.31}}]}}, {"charge": "−2", "formation_energy_eV": {"HSE06": 4.44, "HISS": 5.39, "r²SCAN": 2.46}, "in_HSE06": {"net_spin_moment_mu_B": 0, "atoms": [{"atom": "O246", "bonds_angstrom": {"Si161": 1.613, "Zn41": 2.003, "Zn47": 2.018}, "bond_angles_degrees": [93.3, 105.5, 142.0], "iao_charge": -1.14}, {"atom": "In37", "bonds_angstrom": {"O74": 2.059, "O219": 2.116, "O139": 2.159, "O223": 2.213, "O135": 2.246}, "iao_charge": 1.19, "iao_charge_in_the_clean_stack": 1.19}, {"atom": "O115", "bonds_angstrom": {"Ga13": 1.871, "In26": 2.137, "In25": 2.189}, "bond_angles_degrees": [105.9, 124.3, 125.4], "iao_charge": -0.81, "iao_charge_in_the_clean_stack": -0.79}, {"atom": "O178", "bonds_angstrom": {"Ga10": 1.889, "Ga16": 1.893, "In21": 2.164}, "bond_angles_degrees": [98.1, 117.0, 126.2], "iao_charge": -0.8, "iao_charge_in_the_clean_stack": -0.78}, {"atom": "Zn41", "bonds_angstrom": {"O223": 1.983, "O246": 2.003, "O219": 2.054, "O189": 2.073}, "bond_angles_degrees": [84.9, 85.8, 87.8, 124.3, 130.4, 137.9], "iao_charge": 1.52, "iao_charge_in_the_clean_stack": 1.5}, {"atom": "O61", "bonds_angstrom": {"Si142": 1.629, "Si148": 1.631}, "bond_angles_degrees": [159.5], "iao_charge": -0.95, "iao_charge_in_the_clean_stack": -0.96}, {"atom": "O139", "bonds_angstrom": {"Zn43": 1.975, "In26": 2.073, "In37": 2.159, "Zn53": 2.194}, "bond_angles_degrees": [95.6, 100.1, 104.2, 106.2, 107.4, 136.1], "iao_charge": -1.02, "iao_charge_in_the_clean_stack": -1.11}, {"atom": "Zn45", "bonds_angstrom": {"O228": 1.916, "O72": 1.931, "O189": 2.023, "O219": 2.136}, "bond_angles_degrees": [86.9, 87.6, 88.9, 116.5, 117.6, 146.0], "iao_charge": 1.49, "iao_charge_in_the_clean_stack": 1.5}], "new_bonds_angstrom": {"In37–O139": 2.16, "In37–O223": 2.21, "Zn41–O223": 1.98, "Zn41–O246": 2.0, "Zn45–O219": 2.14, "Zn47–O246": 2.02, "Zn53–O139": 2.19, "Si161–O246": 1.61}, "broken_bonds_angstrom": {"In37–O115": 3.26, "In37–O178": 2.98, "Zn41–O61": 2.62, "Zn41–O139": 3.67, "Zn45–O63": 2.72, "Zn45–O187": 3.16, "Si161–O223": 3.47}, "largest_move_of_a_host_atom_angstrom": {"within 5 Å": 1.46, "beyond": 0.44}, "included_correction_for_periodic_images_eV": 0.07, "near_atoms_angstrom": {"O70": [-0.06, 0.24, 0.64], "In39": [1.32, 1.53, -0.21], "Ga8": [0.71, -1.17, 1.6], "Zn49": [-1.75, 0.69, 1.45], "Zn47": [-0.85, -1.83, -1.99], "O69": [-0.37, -2.61, 1.06], "O101": [0.48, 1.74, -2.26], "O137": [0.77, -0.84, -2.78], "O188": [2.2, -1.96, 0.72], "O246": [-1.57, -0.05, -2.6], "Si161": [-0.13, 0.48, -3.08], "O121": [-2.48, -1.85, -0.94], "O236": [3.01, 0.61, -1.05], "Zn41": [-3.08, 0.38, -1.35], "O231": [0.09, 3.28, 0.87], "Ga18": [-2.16, -2.52, 0.75], "O72": [-2.8, -1.09, 1.73], "O85": [1.96, -0.47, 2.84], "O219": [-3.34, 1.36, 0.44], "O223": [-3.01, 2.18, -2.17], "Ga10": [-0.92, 3.45, 2.54], "Zn45": [-4.45, -0.37, 1.02], "O228": [4.68, -0.12, 1.31], "In26": [4.45, 1.9, 1.01], "O189": [-4.83, -0.65, -0.94], "In21": [-0.91, 4.92, -0.16], "Zn43": [4.15, 1.72, -2.23], "In37": [-3.84, 3.23, -0.41], "O178": [-2.11, 4.59, 1.61], "Si148": [-3.47, 2.02, -3.69], "O74": [-2.62, 4.7, -1.19], "Ga13": [-3.9, 1.94, 3.4], "O61": [-4.33, 0.64, -3.63], "O139": [5.12, 2.67, -0.8], "Zn53": [4.13, 4.62, -0.58], "Ga16": [-2.99, -5.08, 2.63], "O115": [-5.29, 2.8, 2.48], "Si142": [-5.45, -0.48, -4.03], "O135": [-5.07, 5.06, 0.04], "In25": [4.6, 4.52, 3.26]}}, "change of HSE06's formation energy in a cell of twice the area, eV": 0.13, "higher_forms_without_the_electronic_search": {"r²SCAN": [{"eV_higher": 0.31, "net_spin_moment_mu_B": 0, "new_bonds_angstrom": {"In26–O236": 2.24, "In39–O137": 2.21, "Zn41–O246": 1.93, "Zn47–O246": 2.01, "Zn53–O139": 2.18, "Si161–O246": 1.62}, "broken_bonds_angstrom": {"In22–O83": 2.76, "In39–O231": 2.7, "Zn41–O139": 3.44, "O137–Si161": 2.71}}, {"eV_higher": 0.66, "net_spin_moment_mu_B": 0, "new_bonds_angstrom": {"In21–O219": 2.35, "In21–O223": 2.43, "In21–O246": 2.06, "In26–O236": 2.4, "In31–O246": 2.23, "In39–O246": 2.1, "Zn42–O101": 1.97, "Si161–O246": 1.82}, "broken_bonds_angstrom": {"Ga2–O84": 2.51, "In21–O178": 3.32, "In21–O225": 3.96, "In39–O101": 3.58, "Zn42–O137": 2.38}}, {"eV_higher": 1.31, "net_spin_moment_mu_B": 0, "new_bonds_angstrom": {"In21–O246": 2.04, "In26–O73": 2.16, "In39–O246": 2.08, "Zn45–O219": 2.23, "Zn47–O70": 2.04, "Zn49–O246": 1.97, "Zn53–O139": 2.1}, "broken_bonds_angstrom": {"Ga8–O238": 2.65, "In21–O178": 2.63, "In21–O225": 3.8, "In39–O231": 3.05, "Zn45–O187": 2.7, "Zn51–O179": 2.66, "Zn53–O73": 2.82}}]}}], "agreement_of_the_functionals": {"formation_energies_of_one_sign": "3 of 5"}, "run_times": ["r²SCAN relaxation in our DFT code, 51 runs (245 to 246 atoms): 64 to 2,061 s each on 16 vCPUs (AMD EPYC, AMD EPYC 9755, Intel Xeon, Intel Xeon 6975P-C).", "search of the defect's forms with the learned potential PET-MAD, 2 runs (246 atoms): 267 to 312 s each on 16 vCPUs (AMD EPYC).", "r²SCAN single point with a search for lower states in our DFT code, 8 runs (245 to 246 atoms): 119 to 1,245 s each on 16 vCPUs (AMD EPYC, Intel Xeon, Intel Xeon 6975P-C).", "r²SCAN rough single points on the proposed forms in our DFT code, 7 runs (246 atoms): 131 to 363 s each on 16 vCPUs (AMD EPYC, AMD EPYC 9755, Intel Xeon, Intel Xeon 6975P-C).", "relaxations with a learned potential, and not DFT, 8 runs (246 atoms): 9 to 19 s each on one shared H100.", "HSE06 relaxation in our DFT code, 4 runs (245 to 246 atoms): 429 to 710 s each on 16 vCPUs (AMD EPYC).", "HSE06 single point with a search for lower states in our DFT code (245 atoms): 36 s on one H200.", "HSE06 relaxation in our DFT code, 6 runs (246 atoms): 609 to 2,886 s each on 32 vCPUs (AMD EPYC, Intel Xeon).", "HSE06 single point with a search for lower states in our DFT code, 10 runs (246 atoms): 36 to 230 s each on one H100.", "HISS single point with a search for lower states in our DFT code, 5 runs (246 atoms): 51 to 149 s each on one H100.", "HISS single point with a search for lower states in our DFT code (245 atoms): 61 s on one H200.", "TASK single point with a search for lower states in our DFT code, 5 runs (246 atoms): 15 to 42 s each on one H100.", "TASK single point with a search for lower states in our DFT code (245 atoms): 170 s on 16 vCPUs (AMD EPYC).", "r²SCAN relaxation in our DFT code (245 atoms): 26 s on one H100.", "HSE06 relaxation in our DFT code (490 atoms): 28 s on one H200.", "HSE06 relaxation in our DFT code, 5 runs (491 atoms): 48 to 147 s each on one H100."]}